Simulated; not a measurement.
{"formula": "LiScIn4S8", "space_group": "R3m", "property": "refractive index and optical absorption", "method": {"name": "r²SCAN by independent particles, moved to HSE06's gap, without excitons, local fields, phonons or spin–orbit coupling", "program": "dft", "known_error": "In our tests on 54 crystals with direct gaps over 1.2 eV, it missed the refractive index measured below the gap by 3% on average, while Abbe numbers were about a quarter too high, and absorption near the edge was often only half the measured."}, "notes": ["The onsets share the error of HSE06's gap. In our tests on 150 semiconductors to which it gave 1 to 4 eV, HSE06 missed the measured gap by 0.3 eV on average, and was up to about 1 eV too narrow in ionic ones.", "The remaining notes are on the crystal's structure and ground state.", "The gap in r²SCAN is typically 20 to 30% too narrow, by our tests."], "caution": "Some of these results are doubtful; see the notes after them.", "values": {"refractive_index_at_long_wavelengths": 2.49, "electronic_permittivity": 6.21, "refractive_index_at_589_nm": 2.72, "refractive_index_at_589_nm_by_polarisation": {"across c": 2.71, "along c": 2.74}, "birefringence_at_long_wavelengths": 0.02, "birefringence_at_589_nm": 0.034, "abbe_number": null, "onset_of_direct_absorption_at_1_per_μm_eV": 2.27, "onset_above_band_gap_eV": 0.43, "onset_of_direct_absorption_at_10_per_μm_eV": 3.18, "direct_absorption_at_589_nm_per_μm": 0.65, "efficiency_of_an_ideal_solar_cell_0.5_μm_thick_by_direct_absorption_percent": 16.0}, "structure": {"cell": {"a": 7.642, "c": 18.596}, "sites": [["Li", "3a", 0, 0, 0], ["Sc", "3a", 0, 0, 0.3671], ["In", "3a", 0, 0, 0.7525], ["In", "9b", 0.1587, 0.8413, 0.2116], ["S", "3a", 0, 0, 0.1318], ["S", "3a", 0, 0, 0.6167], ["S", "9b", 0.1537, 0.8463, 0.4604], ["S", "9b", 0.1738, 0.8262, 0.9588]], "relaxed_in": "r²SCAN", "starting_structure": "a calculated one from the Alexandria database"}, "ground_state": {"method": "r²SCAN", "program": "dft", "energy_above_hull_meV_per_atom": 12, "magnetic_order": "none"}, "notes_on_the_results": {"notes": ["Every transition is moved up by 0.44 eV, which makes the least direct gap 1.85 eV, as in HSE06. That is also its band gap.", "The transition across r²SCAN's least direct gap, at Γ, is forbidden or nearly so: its Kane energy 2|p|²/m is under 0.01 eV. The first transition at that point whose mean Kane energy is 1 eV or more lies 0.13 eV higher.", "Direct absorption that is under 1 per μm, but can still matter in a thick piece, begins at the least direct gap of 1.85 eV.", "Some polarisation reaches 1 per μm at 2.07 eV, and at 2.32 eV all of them do, a spread of 0.25 eV. By axis, it is first reached at 2.32 eV across c and 2.07 eV along c.", "Up to 9 eV, the mean ε₂, smoothed by 0.1 eV, has a peak of 11 at 6.4 eV.", "Light of 589 nm lies above the direct gap, so the index there is the real part of a complex one, which we haven't tested and which can change fast with the wavelength. The mean index rises by 0.1772 from 656 to 486 nm, for an Abbe number of 9.7, which doesn't count, since the crystal absorbs at or near those wavelengths.", "Sunlight (AM1.5G) offers 18.3 mA/cm² above the band gap of 1.85 eV, of which a film 500 nm thick on a mirror, with no reflection at its front, absorbs 11.3. With only the radiative loss of a perfect absorber with that gap, a film's efficiency would be 16.0%."]}, "run_times": {"this_property": ["HSE06 single point with band energies (14 atoms, 4×4×4 k-mesh, bands at 1 k-point): 47 s on 16 vCPUs (Intel Xeon).", "r²SCAN single point with independent-particle optics (14 atoms, 4×4×4 k-mesh, 121 bands, k·p interpolation between the k-points): 79 s on 4 vCPUs (Intel Xeon).", "r²SCAN single point with independent-particle optics (14 atoms, 4×4×4 k-mesh, 1 k-point for the optics, 26 empty bands): 35 s on 4 vCPUs (Intel Xeon).", "Together these used 20 vCPU-minutes."]}}